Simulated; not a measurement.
{"series": "MoF6* + Si* → MoF5* + SiF* on Mo(110)", "what_changes": "the layer that covers the face", "about": "These values are gathered from the members' own records, and the series may have further members that aren't given here. A pair of members is compared in the methods that have both. The methods disagree on it if two put it in opposite orders, each by more than any stated margin, and it's otherwise too close to tell if one is within that margin. Signs are counted likewise. A percentage is null where the mean size is within the margin. Agreement between methods doesn't show that they're right.", "quantities": [{"quantity": "the top above the reactants, in eV", "methods_and_checks": ["Plane-wave PAW DFT. rev-vdW-DF2 made the structures and vibrations, from starts that learned potentials proposed, and r²SCAN+rVV10, optB88-vdW and RPBE are single points on those structures. optB88-vdW is close kin to rev-vdW-DF2, so their agreement shows little. RPBE has no dispersion, so it binds large fragments too weakly, to the slab and to each other. A star marks what is adsorbed. Energies are electronic, with no zero-point energy unless they say so. PET-MAD ran with D3 dispersion. A covered cell keeps its whole layer, and no barrier to getting through that is counted. Against 15 barriers of small molecules on Ru, Rh, Ir and NiAl, derived from measurements (three are those of functionals that match molecular beams, one of them RPBE), the mean absolute error was 0.41 eV (46% of the mean size) in rev-vdW-DF2, 0.50 (55%) in r²SCAN+rVV10, 0.35 (39%) in optB88-vdW and 0.16 (18%) in RPBE. On average rev-vdW-DF2 put the 7 from the gas 0.56 eV (77%) too low, the 5 splittings on the surface 0.29 eV (31%) too low and the 3 recombinations 0.28 eV (22%) too high. In rev-vdW-DF2, 29 differences between them of over 0.2 eV (0.87 on average) were 58% off, and 86% had the right sign. So rev-vdW-DF2 missed our pass mark (0.2 eV and 25%, with differences under 50% off and 85% right in sign). RPBE met it. Trends between faces are barely tested. No measured case had a halogen, a precursor or a large ligand, or was on Mo or a silicide. That check is of clean faces. Among spectators only two values were checked, water's binding among O on Ru and CO's barrier to burning among O on Rh (with 0.44 of a layer, against the measured 0.5), and the mean absolute error was 0.18 eV (20% of the mean size) in rev-vdW-DF2, 0.33 (37%) in r²SCAN+rVV10, 0.18 (21%) in optB88-vdW and 0.27 (30%) in RPBE. These are too few for a pass."], "members": [{"member": "none", "note": "On the lowest proposed path DFT couldn't converge this step's saddle, so the barrier is only an estimate, which may be too high or too low.", "rev-vdW-DF2": 0.62, "r²SCAN+rVV10": 0.62, "optB88-vdW": 0.55, "RPBE": 0.43}, {"member": "Si*, 12 in the cell, or 10.7 a nm²", "note": "On the lowest proposed path DFT couldn't converge this step's saddle, so the barrier is only an estimate, which may be too high or too low. Its own record lists doubts.", "rev-vdW-DF2": 0.55, "r²SCAN+rVV10": 0.43, "optB88-vdW": 0.54, "RPBE": 0.51}], "agreement": {"margin": 0.05, "all methods but RPBE": {"on_each_member's_sign": {"agree": 2, "disagree": 0}, "on_each_pair's_order": {"agree": 0, "disagree": 0, "too_close_to_tell": 1}}, "all methods": {"on_each_member's_sign": {"agree": 2, "disagree": 0}, "on_each_pair's_order": {"agree": 0, "disagree": 1}}, "r²SCAN+rVV10 against rev-vdW-DF2": {"on_each_member's_sign": {"agree": 2, "disagree": 0}, "on_each_pair's_order": {"agree": 1, "disagree": 0}, "mean_difference": -0.06, "mean_absolute_difference_as_percent_of_the_mean_size": 10.3, "mean_absolute_difference_in_changes_between_members_as_percent_of_their_mean_size": 171.4}, "optB88-vdW against rev-vdW-DF2": {"on_each_member's_sign": {"agree": 2, "disagree": 0}, "on_each_pair's_order": {"agree": 0, "disagree": 0, "too_close_to_tell": 1}, "mean_difference": -0.04, "mean_absolute_difference_as_percent_of_the_mean_size": 6.8, "mean_absolute_difference_in_changes_between_members_as_percent_of_their_mean_size": 85.7}, "RPBE against rev-vdW-DF2": {"on_each_member's_sign": {"agree": 2, "disagree": 0}, "on_each_pair's_order": {"agree": 0, "disagree": 1}, "mean_difference": -0.115, "mean_absolute_difference_as_percent_of_the_mean_size": 19.7, "mean_absolute_difference_in_changes_between_members_as_percent_of_their_mean_size": 214.3}}}]}